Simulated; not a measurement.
{"formula": "Li4P2S6", "space_group": "P-3m1", "property": "Seebeck coefficient against doping and temperature", "of": {"carriers": "electrons"}, "method": {"name": "Boltzmann equation at a constant relaxation time, on HSE06's bands with spin–orbit coupling, as our own script fitted them to its levels and r²SCAN's", "program": "The DFT code and BoltzTraP2 26.3.1", "known_error": "In our only tests with gaps over 1 eV in r²SCAN, on three oxides and TiCoSb, whose gaps reach 2.2 eV, it fell short of all 14 measured coefficients, typically by a third. Our checks add no k-points between the lines that a note describes, so a value can occasionally be off by several times what they show, above all where many bands cross near an edge, as in a supercell."}, "notes": ["Each mass is that of one parabolic band with as many electrons and the same conductivity or Seebeck coefficient.", "The values without an axis are for grains of all orientations side by side.", "While one sign of carrier conducts, the coefficient depends on how the relaxation time changes with energy, and not on its length. The second set of values has scattering in proportion to the density of states, which in doped crystals missed measurements by more, nearly always falling short, and sometimes had the wrong sign.", "Doping only moves the Fermi level in the static crystal's bands, which is crude at 10²¹ per cm³. Phonon drag and polarons are left out, and whether the crystal can be so doped or so heated isn't calculated.", "The remaining notes are on the crystal's structure and ground state.", "The gap in r²SCAN is typically 20 to 30% too narrow, by our tests."], "caution": "The crystal's structure or ground state is in some doubt; see the notes after the results.", "structure": {"cell": {"a": 10.541, "c": 6.608}, "sites": [["Li", "6g", 0.3331, 0, 0], ["Li", "6h", 0.3335, 0, 0.5], ["P", "2c", 0, 0, 0.3302], ["P", "2d", "1/3", "2/3", 0.1654], ["P", "2d", "1/3", "2/3", 0.8239], ["S", "6i", 0.1082, 0.8918, 0.7412], ["S", "6i", 0.2253, 0.7747, 0.2392], ["S", "6i", 0.4416, 0.5584, 0.7534]], "relaxed_in": "r²SCAN", "starting_structure": "a calculated one from the Materials Cloud three-dimensional crystals database, as copied in the data set Massive Atomic Diversity"}, "values": {"net_doping_per_cm3": [1e+18, 1e+19, 1e+20, 1e+21], "seebeck_coefficient_microvolt_per_K": {"300 K": [-551, -355, -173, -58], "600 K": [-654, -456, -264, -103], "900 K": [-709, -510, -315, -134]}, "seebeck_coefficient_with_scattering_by_density_of_states_microvolt_per_K": {"300 K": [-484, -290, -121, -26], "600 K": [-584, -387, -198, -50], "900 K": [-641, -443, -248, -77]}, "seebeck_coefficient_by_axis_microvolt_per_K": {"a": {"300 K": [-554, -358, -174, -56], "600 K": [-653, -455, -262, -99], "900 K": [-706, -508, -312, -131]}, "c": {"300 K": [-518, -324, -164, -79], "600 K": [-662, -465, -279, -139], "900 K": [-736, -538, -344, -168]}}, "conductivity_over_relaxation_time_1e18_per_ohm_m_s": {"300 K": [0.041, 0.4, 3.9, 34], "600 K": [0.037, 0.37, 3.6, 31], "900 K": [0.033, 0.32, 3.2, 28]}, "conductivity_over_relaxation_time_by_axis_1e18_per_ohm_m_s": {"a": {"300 K": [0.056, 0.56, 5.4, 47], "600 K": [0.051, 0.51, 5.0, 43], "900 K": [0.045, 0.45, 4.4, 38]}, "c": {"300 K": [0.01, 0.1, 0.84, 7.6], "600 K": [0.0085, 0.084, 0.82, 8.3], "900 K": [0.0082, 0.082, 0.82, 8.2]}}, "fermi_level_above_the_conduction_band_bottom_eV": {"300 K": [-0.1, -0.03, 0.04, 0.2], "600 K": [-0.26, -0.14, -0.01, 0.18], "900 K": [-0.44, -0.26, -0.08, 0.15]}, "conductivity_mass_in_electron_masses": {"300 K": [0.69, 0.7, 0.72, 0.83], "600 K": [0.77, 0.77, 0.78, 0.9], "900 K": [0.87, 0.87, 0.88, 1.0]}, "seebeck_mass_in_electron_masses": {"300 K": [1.6, 1.6, 1.6, 2.0], "600 K": [1.7, 1.7, 1.8, 1.9], "900 K": [1.8, 1.8, 1.8, 1.7]}, "highest_power_factor_over_relaxation_time_1e10_W_per_m_K2_s": {"300 K": 13, "600 K": 36, "900 K": 53}, "doping_at_that_power_factor_per_cm3": {"300 K": 4e+20, "600 K": 6e+20, "900 K": 7e+20}, "seebeck_coefficient_at_that_power_factor_microvolt_per_K": {"300 K": -89, "600 K": -138, "900 K": -165}, "with_a_coefficient_of_at_least_100_microvolt_per_K": {"highest_power_factor_over_relaxation_time_1e10_W_per_m_K2_s": {"300 K": 13}, "doping_at_that_power_factor_per_cm3": {"300 K": 3e+20}, "seebeck_coefficient_at_that_power_factor_microvolt_per_K": {"300 K": -100}}, "gap_of_these_bands_eV": 3.72}, "ground_state": {"method": "r²SCAN", "program": "dft", "energy_above_hull_meV_per_atom": 0, "magnetic_order": "none"}, "notes_on_the_results": {"notes": ["The bands are r²SCAN's, corrected by a fit to HSE06's own levels at 33 k-points. Near the edges the fit misses a point that is left out of it by about 3 meV, on average.", "The bands have a gap of 3.72 eV, against a gap of 3.06 eV in r²SCAN with spin–orbit coupling.", "Within 0.3 eV of their bottom, the conduction bands have minima at a point near k = (0, 0, 0.32) (2 valleys), at Γ (one valley, 0.05 eV higher), at a point near k = (0, 0, 0.42) (2 valleys, 0.07 eV higher), at Γ (one valley, 0.12 eV higher) and further off at other points. Here k is in the reciprocal axes of the conventional cell. Valleys with a barrier of under 15 meV between them count as one. Where two bands cross, the interpolation can make the crossing look like a valley.", "The sums count the calculated bands' states within 1.2 eV of the band edges, with BoltzTraP2's limit on the Fermi function's argument (fd._FD_XMAX) set to 60. For the second set, our script finds the mean squared velocity at each energy in bins of 0.005 meV, on up to eight randomly shifted k-meshes.", "BoltzTraP2 interpolated the bands from 983 k-points that symmetry leaves distinct, and misses further points near the edges by about 1 meV. The crystal's lattice planes lie up to 9.1 Å apart, so each k-point near a band edge was put on a line of 16 across the zone, at right angles to those planes. As a check, the sums were repeated with lines of half as many, with other random shifts. That changes the given tables of Seebeck coefficients and conductivities by 1% or less, with a coefficient's size taken as at least 86 μV/K and at most 500.", "The highest power factor is sought among the dopings of 10¹⁷ to 10²¹ per cm³ that give the coefficient the carriers' own sign, and leave the Fermi level within 0.5 eV of the gap. At 300 K its coefficient is under 100 μV/K in size, so the carriers' own conduction of heat would leave a poor thermoelectric.", "The remaining notes are on the crystal's structure and ground state.", "Learned potentials relaxed some other structures of this formula and put them higher, and DFT didn't calculate them, so one may still be lower."]}, "run_times": {"this_property": ["r²SCAN+SOC single point with band energies, 5 runs (36 atoms, 18 k-points): from 18 s (bands at 3 k-points) to 2.4 min (bands at 57 k-points) on 16 vCPUs (Intel Xeon), summing to 6.7 min.", "Gaussian-process model of a hybrid's correction to the bands, 3 runs: 2 to 3 s each on 4 vCPUs (AMD EPYC), summing to 7 s.", "HSE06+SOC single point with band energies, 4 runs (36 atoms, 9 k-points, light settings): from 4.0 min (bands at 6 k-points) to 4.8 min (bands at 9 k-points) on 32 vCPUs (Intel Xeon), summing to 18 min.", "r²SCAN+SOC single point with band energies, 11 runs (36 atoms, 18 k-points): from 84 s to 3.4 min (both of those: bands at 79 k-points) on 16 vCPUs (Intel Xeon), summing to 22 min.", "BoltzTraP2, band interpolation and Boltzmann transport, 2 runs (36 atoms, 25 bands): 21 s (385 irreducible k-points) and 32 s (983 irreducible k-points) on 4 vCPUs (AMD EPYC).", "BoltzTraP2, band interpolation and search for valleys (36 atoms, 25 bands, 123 irreducible k-points): 3 s on 4 vCPUs (AMD EPYC).", "Together these used 17 vCPU-hours."]}}